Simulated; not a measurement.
{"formula": "MgHfPd4Zn2", "space_group": "P4/mmm", "property": "optical response and colour of a metal", "method": {"name": "r²SCAN", "program": "dft", "known_error": "In our tests on 21 metals, its reflectance near 633 nm missed the measured one by 4 percentage points in the median, but by 19 to 28 in copper, TiN and AuAl₂, and in an earlier test by 38 in VN."}, "notes": ["The spectrum is that of independent particles, without local fields or spin–orbit coupling. The free electrons' damping isn't calculated, but taken as 0.1 eV. The transitions between bands are smeared by 0.1 eV, and their lifetimes, which would smooth peaks and dips, are left out.", "A reflectance is a flat surface's at normal incidence, and the colour is that of its mirror reflection in daylight. They and ε are means over polarisations. The film is free-standing and has that mean ε, and the sunlight is AM1.5G. The sphere is far smaller than the wavelength, and a value for a range is a mean over photon energy. The dip is the lowest clear local minimum from 390 to 750 nm, and its place is only rough.", "The lowest plasmon is taken as the first energy at which ε₁ rises through zero with an ε₂ under 2, or under 5 if that zero is sharp. The strongest peak of energy loss can lie far higher. Over 8 eV ε₁ often grazes zero, so the plasmon can be many eV wide, and another zero could have counted. Its energy hasn't been tested against measurement."], "structure": {"cell": {"a": 4.549, "c": 5.95}, "sites": [["Mg", "1a", 0, 0, 0], ["Hf", "1d", 0.5, 0.5, 0.5], ["Pd", "4i", 0, 0.5, 0.2449], ["Zn", "1b", 0, 0, 0.5], ["Zn", "1c", 0.5, 0.5, 0]], "relaxed_in": "r²SCAN", "starting_structure": "a calculated one from the Open Quantum Materials Database"}, "values": {"unscreened_plasma_energy_of_free_electrons_eV": 5.64, "least_unscreened_plasma_energy_over_polarisations_eV": 3.87, "polarisation_of_plasmon_and_onset": "across c", "lowest_plasmon_eV": 12.2, "interband_onset_eV": null, "reflectance_percent": {"450 nm": 40, "550 nm": 43, "633 nm": 53, "650 nm": 55}, "permittivity_at_633_nm": {"ε1": -2.2, "ε2": 13}, "dip_in_reflectance": {"wavelength_nm": 450, "reflectance_percent": 40}, "interband_ε2": {"0.5 eV": 56, "0.75 eV": 31, "1 eV": 20, "1.25 eV": 12, "1.5 eV": 12, "2 eV": 12, "3 eV": 11, "5 eV": 6.4}, "plasmonic_quality_−ε1/ε2_at_633_nm": 0.17, "colour_CIELAB": {"L*": 73, "a*": 6, "b*": 5, "C*": 8}, "sunlight_absorbed_by_an_opaque_piece_percent": 39, "daylight_through_a_10_nm_film_percent": 36, "width_of_hyperbolic_range_eV": 0.0, "absorption_of_a_small_sphere_in_water_um2_per_um3": {"400 to 700 nm": 20, "700 to 1350 nm": 6.5}, "mean_interband_ε2_from_800_to_2500_nm": 23}, "ground_state": {"method": "r²SCAN", "program": "dft", "energy_above_hull_meV_per_atom": 14, "magnetic_order": "none"}, "notes_on_the_results": {"notes": ["The free electrons' plasma energy is 5.64 eV (6.3 across c and 3.9 along c). The plasmon is given for light polarised across c, where the crystal conducts best. That polarisation's ε₁ first rises through zero at 2.27 eV, but with an ε₂ of 7.1 that is too damped to count as a plasmon. The lowest zero that is sharp, or has little loss, is the plasmon at 12.20 eV.", "Up to 8 eV, the mean ε₂ of the transitions between bands has a local peak of 13 at 3.4 eV. For light polarised across c, the ε₂ of the transitions between bands is already over 1 at 0.3 eV, the lowest energy that is looked at, so no onset is given. A clear window, in which it stays under 1 just above the plasmon, is looked for only where the plasmon lies under 5 eV.", "At 633 nm, by axis, ε is −4.0 + 7.7i across c and 1.2 + 24i along c. Depending on the polarisation, it reflects 52% across c and 55% along c, a contrast of 4 points by the unrounded values.", "Between 0.5 and 5 eV, a small sphere of it in water absorbs with its most prominent peak at 2.17 eV, where its cross-section for each volume is 23 μm² per μm³ and ε is −1.2 + 7.3i for the polarisation that absorbs most. By 5 eV that cross-section has risen further, to 73. The sphere's plasmon needs ε₁ near −3.5 and a small ε₂.", "From 2.27 eV to 3.77 eV, ε₁ is negative for one polarisation and positive for another, and that is the widest of several such stretches. But to count as hyperbolic it has to be larger in size than ε₂ in both, and no such range is 0.05 eV wide. Within that stretch it comes nearest at 3.16 eV, where ε is 5.5 + 13i across c and −3.6 + 11i along c."]}, "run_times": {"this_property": ["r²SCAN single point with independent-particle optics (8 atoms, 490 k-points, 245-point k-mesh for the optics, 132 bands, k·p interpolation between the k-points): 70 s on 4 vCPUs (AMD EPYC)."]}}